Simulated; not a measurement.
{"formula": "Tl3Bi2Cl6F3", "space_group": "P321", "property": "electric field gradients and quadrupole couplings", "method": {"name": "r²SCAN+rVV10", "program": "dft", "known_error": "In our tests on 74 crystals, 83 quadrupole couplings of various elements lay typically 10% from the measured ones, and within 25% four times in five, though small ones can be far off."}, "notes": ["The gradients are for atoms at rest. Vzz is the tensor's principal value of largest size. A coupling is the size of eQVzz/h, for the isotope's tabulated quadrupole moment Q (Stone, IAEA, INDC(NDS)-0833, 2021, and for Bi arXiv:2503.19488). A site's number counts its element's sites in the structure's order. The gradients are calculated with harder PAW data than usual, which can change the gradients at elements other than Bi by about a tenth.", "Spin–orbit coupling is left out, which can move the gradients at and beside Tl and Bi. In our tests it moved some heavy elements' by next to nothing, and Bi's in Bi₂Se₃ by over half.", "The remaining notes are on the crystal's structure and ground state.", "Without spin–orbit coupling, the gap in r²SCAN+rVV10 of a compound of Pb, Bi or Po can be far wider than the real one, as it is in PbTe and Bi₂Te₃.", "With spin–orbit coupling a gap in r²SCAN+rVV10 is usually too narrow, so it needn't be nearer the real one than the gap without."], "values": {"sites": {"Tl1": {"Vzz_1e21_V_per_m2": -5.71, "asymmetry": 0.0}, "Tl2": {"Vzz_1e21_V_per_m2": 0.67, "asymmetry": 0.0}, "Bi": {"Vzz_1e21_V_per_m2": -11.6, "asymmetry": 0.0, "Vzz_axis": "along c", "isotope": "209Bi", "quadrupole_coupling_size_MHz": 119, "highest_NQR_line_MHz": 19.8}, "Cl": {"Vzz_1e21_V_per_m2": 8.52, "asymmetry": 0.31, "isotope": "35Cl", "quadrupole_coupling_size_MHz": 16.8, "highest_NQR_line_MHz": 8.55}, "F": {"Vzz_1e21_V_per_m2": 6.47, "asymmetry": 0.35}}}, "structure": {"cell": {"a": 7.098, "c": 8.382}, "sites": [["Tl", "1a", 0, 0, 0], ["Tl", "2d", "1/3", "2/3", 0.3906], ["Bi", "2d", "1/3", "2/3", 0.8806], ["Cl", "6g", 0.1177, 0.7828, 0.6887], ["F", "3e", 0.4188, 0, 0]], "relaxed_in": "r²SCAN+rVV10", "starting_structure": "a calculated one, made by putting other elements into a structure from the Materials Project or the Crystallography Open Database and relaxing it with the learned potential PET-OMat"}, "ground_state": {"method": "r²SCAN+rVV10", "program": "dft", "energy_above_hull_meV_per_atom": 80, "magnetic_order": "none"}, "notes_on_the_results": {"notes": ["By Löwdin's projections, Bi's p orbital along the axis of Vzz holds 0.58 electrons, and the two across it 0.52 each on average. These counts move charge from anions to cations, so they compare only between sites with like neighbours, and to about 0.03 electron. In our tests an imbalance of under 0.2 electron followed the gradient poorly."]}, "run_times": {"this_property": ["r²SCAN+rVV10 single point with electric field gradients (14 atoms, 135 k-points, 800 eV cutoff): 80 s on 4 vCPUs (Intel Xeon).", "r²SCAN+rVV10 single point (14 atoms, 135 k-points): 36 s on 4 vCPUs (Intel Xeon).", "Together these used 7.7 vCPU-minutes."]}}